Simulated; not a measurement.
{"formula": "CsPrS2", "space_group": "P6_3/mmc", "property": "infrared spectrum", "method": {"name": "r²SCAN+rVV10, from the harmonic vibrations at Γ and the Born charges, with the response to a field in r²SCAN", "program": "our DFT code", "known_error": "In our tests of r²SCAN on 200 measured infrared and Raman lines of 41 crystals, half of the frequencies were within 1.6% and nine in ten within 7%, soft ones worst, but no intensity was compared with a measurement; none of those tests used our PAW files with 4f in the core."}, "notes": ["By symmetry, the optical modes are A1g + E1g + 2E2g, seen in Raman spectra alone; 2A2u + 2E1u, seen in infrared spectra alone; and 2B1g + 2B2u + 2E2u, seen in neither.", "Only a few kinds of bond are examined in naming a mode's motion, so it may also stretch others.", "The lines are at their harmonic, transverse frequencies. Stability away from Γ wasn't calculated. Intensities are areas, averaged over directions and for a mole of the formula as it's written. A relative one has the largest as 100, and is null where symmetry forbids the line. Brackets give the direction of the field that is absorbed. Only the main shares of the kinetic energy are given.", "The remaining notes are on the crystal's structure and ground state.", "Pr is calculated as trivalent, with its 4f electrons held in the core, so their moment and levels are left out. Its PAW file is pslibrary's, regenerated with an added f projector that was set by agreement with VASP.", "The gap in r²SCAN+rVV10 is usually too narrow, but the 4f levels that are left out, above all Pr's and Tb's, can really lie inside a wide gap, and make the real one narrower still."], "values": {"infrared_active_lines": 4, "strongest_line_cm-1": 166, "its_intensity_km_per_mol": 1232, "total_intensity_km_per_mol": 1568, "highest_polar_longitudinal_frequency_cm-1": 281, "lines": [{"frequency_cm-1": 39, "symmetry": "E2u", "relative_intensity": null, "raman_active": false, "kinetic_energy": "Pr 76%, S 24%"}, {"frequency_cm-1": 49, "symmetry": "E2g", "relative_intensity": null, "raman_active": true, "kinetic_energy": "Cs 99%"}, {"frequency_cm-1": 62, "symmetry": "E1u (⊥ c)", "relative_intensity": 0, "raman_active": false, "kinetic_energy": "Cs 59%, Pr 36%"}, {"frequency_cm-1": 75, "symmetry": "B2u", "relative_intensity": null, "raman_active": false, "kinetic_energy": "Pr 76%, S 24%"}, {"frequency_cm-1": 87, "symmetry": "B1g", "relative_intensity": null, "raman_active": false, "kinetic_energy": "Cs 97%"}, {"frequency_cm-1": 105, "symmetry": "A2u (∥ c)", "relative_intensity": 5, "raman_active": false, "kinetic_energy": "Cs 61%, Pr 24%, S 15%"}, {"frequency_cm-1": 164, "symmetry": "E2u", "relative_intensity": null, "raman_active": false, "kinetic_energy": "S 76%, Pr 24%", "motion": "stretches Pr–S"}, {"frequency_cm-1": 166, "symmetry": "E1u (⊥ c)", "relative_intensity": 100, "raman_active": false, "kinetic_energy": "S 76%, Pr 23%", "motion": "stretches Pr–S"}, {"frequency_cm-1": 204, "symmetry": "E1g", "relative_intensity": null, "raman_active": true, "kinetic_energy": "S 100%", "motion": "stretches Pr–S"}, {"frequency_cm-1": 205, "symmetry": "E2g", "relative_intensity": null, "raman_active": true, "kinetic_energy": "S 99%", "motion": "stretches Pr–S"}, {"frequency_cm-1": 223, "symmetry": "A2u (∥ c)", "relative_intensity": 22, "raman_active": false, "kinetic_energy": "S 66%, Pr 34%", "motion": "stretches Pr–S"}, {"frequency_cm-1": 260, "symmetry": "A1g", "relative_intensity": null, "raman_active": true, "kinetic_energy": "S 100%", "motion": "stretches Pr–S"}, {"frequency_cm-1": 264, "symmetry": "B1g", "relative_intensity": null, "raman_active": false, "kinetic_energy": "S 97%"}, {"frequency_cm-1": 278, "symmetry": "B2u", "relative_intensity": null, "raman_active": false, "kinetic_energy": "S 76%, Pr 24%", "motion": "stretches Pr–S"}]}, "structure": {"cell": {"a": 4.24, "c": 16.103}, "sites": [["Cs", "2c", "1/3", "2/3", 0.25], ["Pr", "2a", 0, 0, 0], ["S", "4f", "1/3", "2/3", 0.5953]], "relaxed_in": "r²SCAN+rVV10", "starting_structure": "a calculated one from the Materials Project"}, "ground_state": {"method": "r²SCAN+rVV10", "program": "our DFT code", "energy_above_hull_meV_per_atom": 0, "magnetic_order_without_4f_moments": "none"}, "notes_on_the_results": {"notes": ["The Born charges, as means over directions and each element's atoms, are 1.37 for Cs, 3.73 for Pr and −2.55 for S. A line's dipole needn't follow from the mean Born charges, since their principal values run from 1.05 to 2.03 for Cs and from 2.21 to 4.50 for Pr."]}, "run_times": {"this_property": ["Our DFT code, r²SCAN+rVV10 finite-difference Γ-point phonons with their ground state (8 atoms, 98 k-points): 2.3 min on 16 vCPUs (Intel Xeon).", "Our DFT code, r²SCAN DFPT permittivity and Born charges with their ground state (8 atoms, 98 k-points, 128-point k-mesh for the field's response in a reduced basis, 288-point k-mesh for the sum of the electric susceptibility): 50 s on 16 vCPUs (Intel Xeon).", "Together these used 50 vCPU-minutes."]}}